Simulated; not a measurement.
{"formula": "ZnV2O4", "space_group": "I4_1/a", "property": "lattice thermal conductivity", "of": {"temperature_K": 600}, "method": {"name": "the phonons' Boltzmann equation with three-phonon, four-phonon and isotope scattering but none by spins, and wave-like tunnelling between branches, on forces from r²SCAN+U", "program": "The DFT code, phono3py 4.13 and FourPhonon 1.3, with our own scripts for the force constants", "known_error": "In our test of r²SCAN near 300 K on 44 crystals that are bonded in three dimensions, it lay typically 13% above single crystals' measured values and 50% above polycrystals', and one in ten was off by a factor of 2. None of those was a metal or a magnet, or held hydrogen."}, "notes": ["The crystal is taken as perfectly ordered, and any mixing of its elements on one kind of site, as in a solid solution, would usually lower the conductivity, and greatly if their masses differ widely.", "The conductivity is a mean over directions, for the perfect lattice as it is at 0 K, whether or not that survives to this temperature.", "The force constants were fitted to the forces in 50 randomly displaced supercells, with Born charges found by perturbation theory with PBEsol+U, on the crystal as relaxed in that.", "The strongest bonds set the cubic forces' share, which says little of a loosely held atom.", "The carriers' medians are weighted by the heat that each mode carries, and that of the free path needn't be the product of the other two. These medians follow whichever modes still carry the heat, so more scattering can raise them.", "Branches are counted from the lowest at each wavevector.", "The phonons' mesh has 490 wavevectors, and a listed mode's share of the heat is that of all its equivalent wavevectors together. The modes nearest Γ also stand for the longer waves that the mesh misses, so their shares, and those of the lowest frequencies, depend on the mesh.", "Tunnelling between branches is in the conductivity, and is left out of the shares of the heat and of the medians. Tunnelling isn't calculated again for any figure in grains, with one isotope or without four-phonon scattering.", "The grains' walls are taken to scatter every phonon.", "The heat capacity and the diffusivity too are the vibrations' alone.", "Wavevectors q are in the reciprocal axes of the conventional cell.", "The remaining notes are on the crystal's structure and ground state.", "In our tests on oxides, the gap in r²SCAN with a U missed measured ones by 0.5 eV on average, and was about as often too wide as too narrow.", "r²SCAN+U can choose the wrong magnetic order, or give one to a crystal that really has none.", "With a U, an order of the d orbitals can distort a crystal far more than it really does."], "values": {"conductivity_W_per_m_K": 12, "conductivity_by_axis_W_per_m_K": {"a": 11, "b": 11, "c": 12}, "isotopically_pure_conductivity_W_per_m_K": 12, "conductivity_in_100_nm_grains_W_per_m_K": 6.9, "lattice_thermal_diffusivity_mm2_per_s": 3.2, "isochoric_heat_capacity_MJ_per_m3_K": 3.61, "heat_carriers": {"median_free_path_nm": 63, "median_speed_km_per_s": 3.6, "median_lifetime_ps": 15, "percent_of_heat_capacity_that_carries_half_the_heat": 0.56}, "frequency_below_which_heat_is_carried_cm-1": {"50%": 72, "90%": 209}, "percent_of_heat_by_frequency_cm-1": {"0 to 50": 27, "50 to 100": 42, "100 to 150": 17, "150 to 200": 3, "200 to 250": 6, "250 to 300": 2, "over 300": 3}, "percent_of_heat_by_branch": {"1": 27, "2": 34, "3": 23, "4": 1, "5": 0, "6": 0, "7 to 42": 13}, "modes_that_carry_the_most_heat": [{"branch": 3, "at": "q = (1/7, 0, 0)", "equivalent_wavevectors": 4, "frequency_cm-1": 58, "speed_km_per_s": 7.1, "lifetime_ps": 28, "percent_of_heat": 5.3}, {"branch": 3, "at": "q = (1/7, 0, 1/5)", "equivalent_wavevectors": 8, "frequency_cm-1": 84, "speed_km_per_s": 7.1, "lifetime_ps": 16, "percent_of_heat": 5.2}, {"branch": 2, "at": "q = (1/7, 0, 0)", "equivalent_wavevectors": 4, "frequency_cm-1": 32, "speed_km_per_s": 4.0, "lifetime_ps": 84, "percent_of_heat": 5.1}, {"branch": 2, "at": "q = (1/7, 0, 1/5)", "equivalent_wavevectors": 8, "frequency_cm-1": 43, "speed_km_per_s": 3.7, "lifetime_ps": 43, "percent_of_heat": 3.8}, {"branch": 1, "at": "q = (1/7, 0, 0)", "equivalent_wavevectors": 4, "frequency_cm-1": 28, "speed_km_per_s": 3.5, "lifetime_ps": 67, "percent_of_heat": 3.1}, {"branch": 1, "at": "q = (1/7, 0, 1/5)", "equivalent_wavevectors": 8, "frequency_cm-1": 38, "speed_km_per_s": 3.4, "lifetime_ps": 39, "percent_of_heat": 3.0}, {"branch": 1, "at": "q = (0, 0, 1/5)", "equivalent_wavevectors": 2, "frequency_cm-1": 33, "speed_km_per_s": 4.0, "lifetime_ps": 91, "percent_of_heat": 2.7}, {"branch": 2, "at": "q = (0, 0, 1/5)", "equivalent_wavevectors": 2, "frequency_cm-1": 33, "speed_km_per_s": 4.0, "lifetime_ps": 91, "percent_of_heat": 2.7}], "heat_capacity_weighted_anharmonic_linewidth_percent_of_frequency": 2.1, "cubic_forces_at_classical_thermal_displacements_percent_of_harmonic": 24, "four_phonon_percent_of_heat_carrying_phonons_scattering": 9, "tunnelling_percent_of_conductivity": 4}, "structure": {"origin_choice": 2, "cell": {"a": 5.976, "c": 8.332}, "sites": [["Zn", "4a", 0, 0.25, 0.125], ["V", "8d", 0, 0, 0.5], ["O", "16f", 0.0077, 0.0194, 0.7397]], "relaxed_in": "r²SCAN+U (U = 1 eV on V)", "starting_structure": "a measured one from the Crystallography Open Database"}, "ground_state": {"method": "r²SCAN+U", "program": "dft", "energy_above_hull_meV_per_atom": 0, "magnetic_order": "antiferromagnetic"}, "notes_on_the_results": {"notes": ["The forces are those of its antiferromagnetic order at 0 K. Its spins or orbitals then have less symmetry than the crystal, so the fit averages the force constants over their domains, and misses the harmonic forces by 2.9%. Heat that the spins carry is left out, and so is their scattering of phonons. In our test at 300 K, MnF₂, MnO and MnTe, and NiO and Fe₂O₃ with a U, came out at 0.7 to 1.4 times their measured conductivities, but Cr₂O₃ at 3.4 times.", "The conductivity would be 9% higher without four-phonon scattering, and unchanged in the relaxation-time approximation.", "Our own correction for the longest sound waves, which phono3py's mesh samples poorly, gives 17% of the conductivity.", "A separate calculation of its harmonic spectrum, by frozen waves, found no imaginary mode at its own wavevectors.", "The remaining notes are on the crystal's structure and ground state.", "The crystal's relaxation began in space group Fd-3m with 14 atoms in the primitive cell, and didn't keep that symmetry."]}, "run_times": {"this_property": ["Drawing of randomly displaced supercells: 2 s on 4 vCPUs (AMD EPYC).", "r²SCAN+U single point, 49 runs (spin-polarised): from 3.0 min (112 atoms, 4 k-points) to 96 min (140 atoms, 12 k-points) on 16 vCPUs, summing to 11 h.", "r²SCAN+U single point, 5 runs (spin-polarised): from 20 min (140 atoms, 6 k-points) to 65 min (140 atoms, 2×2×2 k-mesh) on 32 vCPUs, summing to 2.6 h.", "r²SCAN+U single point, with its SCF unconverged, 3 runs (spin-polarised): from 15 min (112 atoms, 6 k-points) to 44 min (140 atoms, 2×2×2 k-mesh) on 16 vCPUs, summing to 99 min.", "PBEsol+U single point, 2 runs (28 atoms, 36 k-points, spin-polarised): 35 to 84 s each on 4 vCPUs.", "PBEsol+U search for the lowest filling of the orbitals (28 atoms, 8 k-points, spin-polarised, light settings): 3.9 min on 4 vCPUs (Intel Xeon).", "PBEsol+U relaxation, 2 runs (28 atoms, spin-polarised): 61 s (150 k-points, 2 steps) and 1.8 min (36 k-points, 7 steps) on 16 vCPUs.", "PBEsol+U single point with band energies, 3 runs (28 atoms, 150 k-points, spin-polarised): from 30 s (bands at 10 k-points) to 54 s (bands at 54 k-points) on 16 vCPUs (AMD EPYC), summing to 1.9 min.", "PBEsol+U DFPT permittivity and Born charges with their ground state (28 atoms, 72 k-points, 96-point k-mesh for the field's response in a reduced basis, spin-polarised): 7.4 min on 16 vCPUs (AMD EPYC).", "phono3py and FourPhonon, phonon Boltzmann transport with three-phonon scattering and randomly sampled four-phonon processes, after a fit of force constants to given forces (14 atoms, 490 three-phonon q-points): 4.1 min on 16 vCPUs (Intel Xeon).", "Together these used 285 vCPU-hours."]}}